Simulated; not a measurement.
{"material": "amorphous SiO₂/largely crystalline HfO₂ with an oxide layer of 75% W and 25% Nb", "family": "dipole layers between amorphous silica and largely crystalline hafnia", "design": {"dopant": "W", "codopant": "Nb", "share": 25}, "added_cations_1e14_per_cm2": {"Nb": 1.81, "W": 5.44}, "method": "Learned potentials made this structure. NEP89 quenched the two films, and PET-MAD relaxed them, and then, with every mass set to 25 u, melted the middle of the stack at 5000 K, held it at 3200 K for 4.5 ps, cooled it to 1400 K in 9 ps and then to 100 K, and relaxed it. r²SCAN at 500 eV (PAW, Γ point, dipole correction) then relaxed it for up to 12 steps, towards 0.12 eV/Å. Atoms tagged 0 stayed where the potentials put them, and those tagged 2 moved as one body. The undoped stacks' and crystalline oxides' values were calculated beforehand in the DFT code, with the same PAW files. A threshold shift is the vacuum step of a blank, which is the same stack with a layer of HfO₂, less this stack's.", "check_against_measurements": "This method missed its check: for six elements, differences between mean shifts were 0.32 V off, where 0.25 was allowed and predicting no change gives 0.44. That supports a large change's direction, and not its size. The other quantities are unchecked. No measured shift was compared for Nb. No measured shift was compared for W.", "limits": "There is no silicon channel, gate metal or fixed charge, and the layer was put at the interface by hand. The potentials have no explicit long-range electrostatics. PET-MAD's energies favour large dipoles more than r²SCAN's do, so it probably exaggerates differences between layers. The slab's free faces can set its gap. The melt's height is fixed by an assumed volume for each oxide, which the added thickness mostly repeats.", "note": "This is one small glass. Its step scatters from glass to glass by 0.6 to 1.2 V, depending on the layer, so only the mean of many is a prediction. A state's shares are as the DFT code divides it among the atoms, and another division would give other shares.", "zero_of_the_shifts": "The blank only adds HfO₂ to HfO₂, which should shift nothing, yet its vacuum step lies 0.26 ± 0.05 V from that of the stack with no layer, for an unknown cause. So the zero of these shifts is unsure by about that much, and those from the blank were mostly more negative than the measured ones. This layer's mean shift is negative from the blank and positive from the stack with no layer, so the calculation doesn't show which way it moves a threshold.", "threshold_shift_of_all_cells_V": {"mean": -0.154, "standard_error": 0.077, "cells": 127, "mean_from_the_stack_with_no_layer": 0.11}, "r2SCAN": {"vacuum_step_hafnia_less_silica_eV": -1.444, "slab_gap_eV": 3.197, "highest_filled_state_shares": {"O": 0.95, "Si": 0.0, "Hf": 0.04, "W": 0.0, "Nb": 0.0}, "lowest_empty_state_shares": {"O": 0.4, "Si": 0.0, "Hf": 0.03, "W": 0.53, "Nb": 0.04}, "threshold_shift_V": 0.354, "largest_force_left_eV_per_angstrom": 0.12, "dopants": {"Nb": {"effective_coordination_number": 4.58, "oxygen_bond_angstrom": 1.935, "share_of_its_oxygens_on_Si": 0.08, "share_of_its_oxygens_on_Hf": 0.58}, "W": {"effective_coordination_number": 4.35, "oxygen_bond_angstrom": 1.827, "share_of_its_oxygens_on_Si": 0.0, "share_of_its_oxygens_on_Hf": 0.56}}, "Si_O_Si_bridges": 47, "oxygens_on_one_Si": 2, "O_O_bonds": 0}, "structure_from_the_learned_potentials": {"cell_angstrom": [10.5, 10.5, 31.0], "elements": "O O O Si O O Si Si O O O O O O Si O O Si Si O O O Si O O Si Si Si Si O O O Si Si O O O O O O O O O Si O Si O O O O O O Si Si Si O Si O Si O Si O O Si O Si Si O O O O O O O Hf Hf O O O Hf O O O Hf O Hf Hf O O O O Hf O Hf O O Hf O Hf O Hf O O Hf O Hf O O O O O O Hf O O O O Hf Hf Hf O O O O O Hf O Hf O O O Hf Hf Hf O O Hf O Hf O O O O O W Nb O O O W O O W O O W O O O O O O O O O W O W O O O O O Nb O", "tags": "0101010001001100011110011111000000101000011100110011001110000000111100112121111221111222211111112111122221221222211122112221111212112112212211211111111111111111111111111111111", "positions_angstrom": [[1.491, 1.993, 8.974], [2.112, 4.314, 10.327], [9.067, 2.102, 5.469], [4.811, 9.152, 11.617], [9.126, 8.83, 7.626], [2.581, 6.116, 12.278], [10.117, 4.784, 8.35], [3.852, 3.66, 6.638], [1.049, 8.034, 7.693], [5.098, 8.166, 10.381], [8.272, 7.332, 5.626], [5.706, 0.946, 8.196], [7.422, 2.182, 9.857], [0.33, 10.124, 9.221], [5.2, 6.271, 7.252], [8.322, 10.027, 5.431], [3.523, 3.583, 8.198], [0.72, 0.974, 10.002], [1.968, 4.624, 11.9], [0.411, 4.556, 12.308], [8.799, 8.986, 11.907], [2.605, 4.09, 5.725], [10.39, 8.672, 8.629], [1.742, 0.686, 11.246], [9.115, 6.356, 11.867], [8.449, 2.167, 11.119], [7.572, 9.992, 11.614], [9.56, 4.843, 11.484], [1.323, 4.971, 6.1], [8.034, 4.657, 5.822], [4.728, 7.453, 6.246], [4.507, 6.543, 8.7], [7.152, 0.854, 8.947], [3.943, 8.838, 6.542], [2.528, 7.727, 10.213], [4.949, 4.838, 6.548], [9.935, 4.76, 9.917], [9.481, 3.463, 7.646], [6.614, 1.457, 5.75], [8.233, 0.871, 7.728], [0.058, 4.29, 5.36], [7.329, 10.105, 9.983], [5.603, 1.948, 19.443], [3.891, 7.868, 9.337], [1.112, 4.947, 7.728], [1.286, 8.006, 6.08], [9.922, 1.721, 10.604], [3.638, 2.358, 10.545], [4.82, 10.1, 6.115], [6.773, 6.34, 7.513], [8.501, 3.65, 11.787], [10.007, 7.748, 9.882], [9.26, 3.594, 6.029], [5.319, 1.043, 6.605], [2.677, 3.059, 9.447], [1.791, 9.814, 14.73], [3.306, 1.092, 11.493], [9.29, 6.03, 7.711], [9.034, 8.709, 6.002], [0.013, 8.662, 5.352], [8.076, 6.075, 6.629], [2.578, 8.879, 5.692], [1.52, 6.485, 5.603], [8.101, 0.973, 6.105], [6.219, 9.448, 12.36], [2.329, 7.673, 11.831], [9.797, 7.794, 11.485], [0.777, 8.019, 12.16], [3.565, 8.89, 8.121], [4.25, 2.17, 6.209], [4.276, 10.469, 10.874], [7.917, 1.002, 12.134], [6.968, 5.338, 24.941], [5.41, 3.297, 17.277], [4.256, 5.575, 25.041], [4.837, 8.956, 21.395], [8.237, 4.92, 19.485], [7.79, 0.958, 17.506], [9.477, 6.259, 17.141], [4.372, 1.672, 25.081], [8.28, 0.223, 25.083], [4.628, 3.644, 14.764], [5.279, 3.558, 21.643], [9.484, 8.671, 21.251], [0.647, 7.82, 16.352], [7.037, 7.265, 24.255], [1.473, 3.531, 23.472], [5.334, 7.288, 25.474], [0.053, 3.455, 25.06], [10.265, 9.995, 17.726], [3.133, 8.663, 20.051], [4.492, 1.727, 14.753], [2.751, 5.503, 19.713], [9.741, 1.503, 21.053], [8.467, 1.242, 22.712], [5.605, 5.123, 19.637], [9.63, 9.046, 24.876], [2.753, 6.692, 22.094], [4.189, 5.26, 21.224], [7.724, 4.093, 21.915], [6.971, 0.333, 19.398], [8.096, 8.023, 25.648], [8.383, 6.148, 23.11], [9.246, 5.075, 24.635], [5.763, 1.922, 23.648], [1.429, 3.773, 19.861], [2.786, 2.082, 23.999], [4.966, 5.362, 23.226], [0.615, 10.212, 21.44], [2.401, 4.988, 24.478], [3.05, 10.464, 25.24], [8.555, 8.979, 23.166], [6.458, 3.844, 23.493], [8.023, 8.158, 18.165], [3.46, 9.598, 22.853], [2.407, 3.884, 21.685], [10.329, 6.735, 25.121], [4.245, 8.902, 24.71], [6.551, 6.95, 19.241], [1.221, 10.162, 19.239], [4.703, 3.622, 25.555], [5.564, 10.483, 25.201], [8.091, 3.262, 24.539], [6.209, 10.498, 21.5], [0.316, 8.357, 19.605], [9.27, 5.442, 21.361], [8.617, 3.479, 17.265], [9.457, 1.767, 24.418], [2.788, 3.851, 13.031], [0.278, 0.317, 25.028], [5.352, 7.058, 21.094], [6.695, 3.544, 20.24], [6.9, 0.082, 23.575], [1.748, 7.092, 20.368], [0.783, 1.627, 19.622], [2.949, 7.315, 24.936], [1.759, 0.186, 23.507], [7.256, 3.91, 15.272], [1.365, 6.793, 23.729], [5.87, 8.736, 23.308], [0.456, 1.795, 22.906], [0.085, 5.023, 23.067], [0.907, 8.762, 23.844], [8.773, 10.212, 20.196], [5.934, 4.679, 16.21], [3.218, 5.16, 14.489], [8.216, 7.21, 20.674], [4.072, 9.007, 16.13], [4.896, 5.938, 15.4], [4.174, 1.786, 18.192], [3.552, 8.546, 12.487], [8.053, 2.041, 19.998], [7.868, 2.051, 16.094], [4.839, 7.344, 18.109], [6.771, 5.741, 17.352], [9.489, 8.47, 17.09], [3.713, 1.199, 13.046], [2.159, 4.623, 15.693], [0.606, 3.941, 17.927], [0.23, 7.123, 21.846], [3.52, 1.571, 16.476], [6.4, 1.392, 15.137], [3.141, 3.028, 18.894], [9.206, 1.578, 15.189], [0.171, 5.61, 19.705], [2.267, 8.53, 15.734], [10.189, 3.511, 20.966], [9.553, 4.801, 18.098], [2.658, 7.094, 14.684], [5.379, 0.15, 17.804], [2.274, 9.078, 17.694], [5.861, 9.017, 19.555], [3.21, 0.462, 19.029], [4.234, 9.06, 18.084], [8.756, 8.945, 15.639]]}, "structure_after_r2SCAN": {"cell_angstrom": [10.5, 10.5, 31.0], "elements": "O O O Si O O Si Si O O O O O O Si O O Si Si O O O Si O O Si Si Si Si O O O Si Si O O O O O O O O O Si O Si O O O O O O Si Si Si O Si O Si O Si O O Si O Si Si O O O O O O O Hf Hf O O O Hf O O O Hf O Hf Hf O O O O Hf O Hf O O Hf O Hf O Hf O O Hf O Hf O O O O O O Hf O O O O Hf Hf Hf O O O O O Hf O Hf O O O Hf Hf Hf O O Hf O Hf O O O O O W Nb O O O W O O W O O W O O O O O O O O O W O W O O O O O Nb O", "tags": "0101010001001100011110011111000000101000011100110011001110000000111100112121111221111222211111112111122221221222211122112221111212112112212211211111111111111111111111111111111", "positions_angstrom": [[1.491, 1.993, 8.974], [2.134, 4.288, 10.363], [9.067, 2.102, 5.469], [4.809, 9.138, 11.628], [9.126, 8.83, 7.626], [2.582, 6.11, 12.284], [10.117, 4.784, 8.35], [3.852, 3.66, 6.638], [1.049, 8.034, 7.693], [5.091, 8.16, 10.386], [8.272, 7.332, 5.626], [5.706, 0.946, 8.196], [7.419, 2.182, 9.856], [0.335, 10.119, 9.227], [5.2, 6.271, 7.252], [8.322, 10.027, 5.431], [3.523, 3.583, 8.198], [0.723, 0.973, 10.002], [1.977, 4.614, 11.933], [0.412, 4.556, 12.312], [8.802, 8.984, 11.899], [2.605, 4.09, 5.725], [10.39, 8.672, 8.629], [1.747, 0.698, 11.246], [9.114, 6.351, 11.862], [8.45, 2.16, 11.115], [7.571, 9.988, 11.609], [9.565, 4.838, 11.482], [1.323, 4.971, 6.1], [8.034, 4.657, 5.822], [4.728, 7.453, 6.246], [4.507, 6.543, 8.7], [7.152, 0.854, 8.947], [3.943, 8.838, 6.542], [2.53, 7.72, 10.215], [4.949, 4.838, 6.548], [9.95, 4.755, 9.918], [9.481, 3.463, 7.646], [6.614, 1.457, 5.75], [8.233, 0.871, 7.728], [0.058, 4.29, 5.36], [7.326, 10.102, 9.979], [5.478, 1.844, 19.532], [3.889, 7.866, 9.337], [1.112, 4.947, 7.728], [1.286, 8.006, 6.08], [9.918, 1.711, 10.596], [3.664, 2.337, 10.525], [4.82, 10.1, 6.115], [6.773, 6.34, 7.513], [8.507, 3.643, 11.78], [10.01, 7.744, 9.879], [9.26, 3.594, 6.029], [5.319, 1.043, 6.605], [2.685, 3.05, 9.451], [1.749, 9.857, 14.815], [3.315, 1.09, 11.49], [9.29, 6.03, 7.711], [9.034, 8.709, 6.002], [0.013, 8.662, 5.352], [8.076, 6.075, 6.629], [2.578, 8.879, 5.692], [1.52, 6.485, 5.603], [8.101, 0.973, 6.105], [6.225, 9.433, 12.357], [2.327, 7.661, 11.832], [9.796, 7.788, 11.479], [0.775, 8.01, 12.156], [3.565, 8.89, 8.121], [4.25, 2.17, 6.209], [4.273, 10.451, 10.883], [7.913, 0.996, 12.129], [6.815, 5.214, 25.081], [5.303, 3.28, 17.401], [4.103, 5.451, 25.181], [4.666, 8.888, 21.528], [8.147, 4.758, 19.624], [7.636, 0.975, 17.603], [9.406, 6.292, 17.379], [4.22, 1.549, 25.22], [8.127, 0.1, 25.223], [4.558, 3.664, 14.865], [5.134, 3.434, 21.766], [9.318, 8.542, 21.374], [0.435, 7.896, 16.339], [6.884, 7.142, 24.394], [1.321, 3.407, 23.611], [5.181, 7.164, 25.614], [-0.099, 3.332, 25.2], [10.129, 9.965, 17.92], [2.914, 8.615, 20.191], [4.418, 1.756, 14.78], [2.625, 5.386, 19.855], [9.598, 1.375, 21.2], [8.324, 1.12, 22.852], [5.509, 5.05, 19.807], [9.477, 8.922, 25.016], [2.594, 6.568, 22.233], [4.058, 5.156, 21.361], [7.582, 3.962, 22.056], [6.859, 0.23, 19.481], [7.944, 7.9, 25.787], [8.23, 6.024, 23.25], [9.093, 4.951, 24.774], [5.61, 1.798, 23.787], [1.313, 3.61, 20.013], [2.634, 1.958, 24.138], [4.813, 5.238, 23.366], [0.45, 10.076, 21.583], [2.249, 4.864, 24.618], [2.898, 10.34, 25.38], [8.402, 8.855, 23.305], [6.305, 3.72, 23.632], [7.852, 8.168, 18.36], [3.302, 9.492, 22.992], [2.275, 3.758, 21.824], [10.176, 6.611, 25.26], [4.093, 8.778, 24.85], [6.379, 6.904, 19.384], [1.132, 10.034, 19.4], [4.55, 3.499, 25.695], [5.411, 10.359, 25.34], [7.938, 3.138, 24.679], [6.048, 10.394, 21.639], [0.162, 8.234, 19.725], [9.12, 5.309, 21.515], [8.521, 3.493, 17.339], [9.304, 1.643, 24.557], [2.761, 3.846, 13.094], [0.125, 0.194, 25.168], [5.167, 6.994, 21.222], [6.557, 3.431, 20.372], [6.747, -0.042, 23.714], [1.589, 6.959, 20.512], [0.717, 1.499, 19.821], [2.796, 7.192, 25.076], [1.606, 0.062, 23.647], [7.143, 3.934, 15.384], [1.213, 6.669, 23.869], [5.718, 8.613, 23.447], [0.307, 1.674, 23.046], [-0.07, 4.893, 23.2], [0.755, 8.638, 23.983], [8.612, 10.1, 20.345], [5.814, 4.672, 16.341], [3.126, 5.176, 14.569], [8.051, 7.074, 20.807], [3.932, 8.891, 16.237], [4.745, 5.937, 15.568], [4.08, 1.698, 18.249], [3.549, 8.529, 12.497], [7.912, 1.921, 20.142], [7.763, 2.07, 16.195], [4.635, 7.247, 18.275], [6.643, 5.724, 17.51], [9.325, 8.467, 17.265], [3.723, 1.216, 13.037], [2.064, 4.595, 15.746], [0.494, 3.889, 18.076], [0.066, 7.015, 21.996], [3.466, 1.535, 16.516], [6.308, 1.431, 15.186], [3.01, 2.899, 18.978], [9.114, 1.568, 15.328], [0.045, 5.501, 19.888], [2.112, 8.522, 15.807], [10.056, 3.377, 21.093], [9.452, 4.766, 18.255], [2.489, 7.088, 14.73], [5.254, 0.056, 17.862], [2.115, 8.963, 17.784], [5.659, 8.962, 19.669], [3.104, 0.353, 19.056], [4.08, 8.976, 18.179], [8.506, 8.99, 15.879]]}, "run_times": ["melt and quench of 2 cells with the learned potential PET-MAD, 64 runs (175 atoms): 2,221 to 6,387 s each on 4 vCPUs (AMD EPYC, Intel Xeon).", "r²SCAN relaxation, 128 runs (175 atoms): 112 to 1,471 s each on 16 vCPUs (AMD EPYC, Intel Xeon).", "HSE06 single point, 4 runs (175 atoms): 628 to 1,194 s each on 16 vCPUs (AMD EPYC, Intel Xeon)."]}